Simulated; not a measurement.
{"formula": "RbNaCeBr6", "space_group": "P-31c", "property": "spin–orbit splittings at the band edges", "method": {"name": "r²SCAN with spin–orbit coupling", "program": "dft", "known_error": "In our tests on 11 semiconductors with no atom heavier than tellurium, r²SCAN's split-off energies were typically 5% under the measured ones (in Carrier and Wei, arXiv:cond-mat/0403409), while its gaps are usually too narrow, and its spin splittings have had only one test against measurement (Sakano et al., arXiv:1205.3005)."}, "notes": ["The bands, and so the gap, were made self-consistent with spin–orbit coupling, with no atom moved.", "The crystal has an inversion, which with time reversal keeps every level twofold, so no band's spins are split.", "The remaining notes are on the crystal's structure and ground state.", "r²SCAN leaves the 4f electron of trivalent Ce at the Fermi level, which can make an insulator a metal. A partly filled 4f shell has several states in r²SCAN, and a calculation can end in one that is up to 0.1 eV per atom above the lowest.", "The gap of a halide in r²SCAN+rVV10 is typically 25 to 35% too narrow, by our tests."], "caution": "The crystal's structure or ground state is in some doubt; see the notes after the results.", "structure": {"cell": {"a": 7.46, "c": 14.003}, "sites": [["Rb", "2b", 0, 0, 0], ["Na", "2c", "1/3", "2/3", 0.25], ["Ce", "2d", "2/3", "1/3", 0.25], ["Br", "12i", 0.0145, 0.3819, 0.6335]], "relaxed_in": "r²SCAN+rVV10", "starting_structure": "a calculated one from the Alexandria database"}, "values": {"r²SCAN_gap_without_the_coupling_eV": 1.52, "r²SCAN_gap_with_the_coupling_eV": 1.37, "valence_top_at": "Γ", "conduction_bottom_at": "Γ", "valence_spin_splitting_meV": 0, "valence_spin_splitting_coefficient_α_eV_Å": 0, "conduction_spin_splitting_meV": 0, "conduction_spin_splitting_coefficient_α_eV_Å": 0}, "ground_state": {"method": "r²SCAN+rVV10", "program": "dft", "energy_above_hull_meV_per_atom": 30, "magnetic_order": "none"}, "notes_on_the_results": {"notes": ["Without the coupling, neither edge is a threefold level that lies clear of the other bands, so no split-off energy is given.", "The remaining notes are on the crystal's structure and ground state.", "Its Ce comes out tetravalent, with no moment, which is doubtful in a compound without N, O, F or Cl: in our tests Ce was trivalent in all 30 such compounds that had a gap and a measured structure, though most of their formulas ask for that. So the real crystal, if it exists, may have moments on Ce, and then a narrower gap or none, whatever the method's usual error."]}, "run_times": {"this_property": ["r²SCAN single point, 2 runs (18 atoms): 19 s (18 k-points) and 30 s (75 k-points) on 4 vCPUs (Intel Xeon).", "r²SCAN single point with band energies, 3 runs (18 atoms, 18 k-points): from 5 s (bands at 16 k-points) to 15 s (bands at 28 k-points) on 16 vCPUs, summing to 26 s.", "r²SCAN+SOC single point with band energies (18 atoms, 18 k-points, with a search for the band edges over many further k-points): 14 s on 16 vCPUs (Intel Xeon).", "Together these used 14 vCPU-minutes."]}}